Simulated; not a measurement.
{"step": "CH3OH* → CH2OH* + H*", "face": "CoSi(100)", "about": "Part of a network of reactions for the thermal atomic layer deposition of CoSi on itself. The slab was cut from the crystal at rev-vdW-DF2's lattice (a = 4.419 Å), and is 7.5 Å thick, with its lowest 50% of atoms held and Co and Si outermost. In rev-vdW-DF2 it had the lowest surface energy, by only 1 to 3%, of 29 endings of 6 low-index faces that aren't polar, each in its smallest cell, at chemical potentials midway between those of the film's equilibria with its two neighbouring solids. In rev-vdW-DF2's tests of this slab with Cl, CO and an adatom, a finer k-mesh than the energies' moved an energy of adsorption by up to 0.008 eV (0.5%), a wider cell (where the site was the same) by 0.005 eV (0.3%), and more held layers by 0.01 eV (0.7%), where the percentages are of those energies' mean size. The clean slab has no moment in rev-vdW-DF2, but r²SCAN+rVV10 has a magnetic state that is 20 meV an atom lower, which isn't used.", "method": "Plane-wave PAW DFT in our DFT code. rev-vdW-DF2 made the structures and vibrations, from starts that learned potentials proposed, and r²SCAN+rVV10, optB88-vdW and RPBE are single points on those structures. optB88-vdW is close kin to rev-vdW-DF2, so their agreement shows little, and RPBE has no dispersion, so it binds large fragments too weakly. A star marks what is adsorbed. Each fragment is alone in its cell on a clean face, where a film that grows is crowded and rough. Energies are electronic, with no zero-point energy unless they say so. The slab is Co48Si48, with its lowest 48 atoms held, in a cell of 1.17 nm² by 25 Å, with a dipole correction. Its k-mesh is 2×2 shifted for structures and 3×3 for energies, which are extrapolated from a Gaussian smearing of 0.2 eV. Each energy had a search for lower electronic states. rev-vdW-DF2's also tested for a magnet, and the other methods have spin only where it found one. Wavenumbers are with the slab held still, so by the reduced mass the stretch of a bond to one of its atoms is too low, by up to about half where that atom is much the lighter. Reactants and products are each at their lowest found, and apart, from runs that aren't among those timed here. Free molecules and solids were relaxed in rev-vdW-DF2 too, in cells and meshes of their own, and each method has one cutoff for them and the slab. Atoms count as bonded within 1.22 times the sum of their covalent radii plus 0.1 Å, and hollows of different stacking aren't told apart.", "search": "The learned potential PET-MAD began 18 scans and 40 guesses with the bonds half made, and refined the lowest, which it also tried at 24 other places. Another learned potential climbed from 32 copies of the lowest tops. DFT tried 4 of the lowest paths, and a lower one may exist. Moves between sites and conformers are taken to be faster than the step. One calculator jumped between all these structures, which is the likely cause of any warning on its trajectory's energy.", "known_errors": ["Against 15 barriers of small molecules on Ru, Rh, Ir and NiAl, derived from measurements (three are those of functionals that match molecular beams, one of them RPBE), the mean absolute error was 0.41 eV (46% of the mean size) in rev-vdW-DF2, 0.50 (55%) in r²SCAN+rVV10, 0.35 (39%) in optB88-vdW and 0.16 (18%) in RPBE. On average rev-vdW-DF2 put the 7 from the gas 0.56 eV (77%) too low, the 5 splittings on the surface 0.29 eV (31%) too low and the 3 recombinations 0.28 eV (22%) too high. In rev-vdW-DF2, 29 differences between them of over 0.2 eV (0.87 on average) were 58% off, and 86% had the right sign. So rev-vdW-DF2 missed our pass mark (0.2 eV and 25%, with differences under 50% off and 85% right in sign). RPBE met it. Trends between faces are barely tested. No measured case had a halogen, a precursor or a large ligand, or was on Mo or a silicide.", "A random 162 steps were searched again on PET-MAD alone, about three times as hard and from another seed. In rev-vdW-DF2 its top was over 0.1 eV lower (about 14% of a typical barrier) in 24, and that much higher in 11. Only 10 of the lower ones were converged saddles that lead to the products, and those were at most 0.5 eV lower.", "As a test of the program alone, VASP made r²SCAN+rVV10 single points on the same structures for 1099 steps of smaller fragments without spin. Its barriers differed from our DFT code's by a mean 0.004 eV (0.6% of their mean size), and by at most 0.03."], "outcome": "The top is a saddle that was converged on DFT's forces, with a negative curvature along its mode. DFT relaxations from its two sides gave the structures before and after it. Those could stop at 0.05 eV/Å, so either may be a shelf and no true minimum.", "top_above_the_reactants_eV": {"rev-vdW-DF2": 0.96, "r²SCAN+rVV10": 1.05, "optB88-vdW": 1.04, "RPBE": 1.03, "range": "0.09 eV, 9% of their mean size (0.09 eV without RPBE)"}, "top_above_the_free_molecule_eV": {"rev-vdW-DF2": 0.12, "r²SCAN+rVV10": 0.05, "optB88-vdW": 0.18, "RPBE": 0.76, "range": "0.71 eV, 256% of their mean size (0.13 eV without RPBE)", "signs": "agree"}, "reaction_energy_eV": {"rev-vdW-DF2": 0.38, "r²SCAN+rVV10": 0.33, "optB88-vdW": 0.41, "RPBE": 0.51, "range": "0.18 eV, 44% of their mean size (0.08 eV without RPBE)", "signs": "agree"}, "rates": {"about": "By transition-state theory, at kT/h over the highest in free energy of the top and the two sides, with no tunnelling, diffusion or count of equivalent paths. Where two fragments meet, a constant is per site, and is to be multiplied by both coverages. The adsorbate's atoms vibrate harmonically on a rigid slab, with imaginary modes and those under 50 cm⁻¹ raised to that, which understates the entropy of what is loosely bound.", "°C": [200, 300, 400], "forward": {"rev-vdW-DF2_zero_point_change_to_the_top_eV": -0.17, "rev-vdW-DF2_prefactor_over_the_top_at_300_°C_per_s": "3.2e+12", "log10_rate_constant_per_s": {"rev-vdW-DF2": [4.1, 5.6, 6.7], "r²SCAN+rVV10": [3.1, 4.8, 6.0], "optB88-vdW": [3.2, 4.9, 6.1], "RPBE": [3.3, 5.0, 6.1], "range": [1.0, 0.8, 0.7], "range_without_RPBE": [1.0, 0.8, 0.7]}}, "backward": {"rev-vdW-DF2_zero_point_change_to_the_top_eV": -0.04, "rev-vdW-DF2_prefactor_over_the_top_at_300_°C_per_s": "5.9e+13", "log10_rate_constant_per_s": {"rev-vdW-DF2": [8.0, 9.1, 9.8], "r²SCAN+rVV10": [6.5, 7.8, 8.8], "optB88-vdW": [7.5, 8.7, 9.5], "RPBE": [8.6, 9.6, 10.3], "range": [2.1, 1.8, 1.5], "range_without_RPBE": [1.5, 1.3, 1.0]}}, "from_the_gas": {"about": "Of an ideal gas that is trapped at every collision, and then either leaves or takes this step, on 15 sites a nm².", "collisions_per_site_and_s_at_10_Pa": [14000.0, 13000.0, 12000.0], "log10_chance_per_collision": {"rev-vdW-DF2": [-4.1, -3.9, -3.7], "r²SCAN+rVV10": [-3.3, -3.3, -3.2], "optB88-vdW": [-4.7, -4.4, -4.2], "RPBE": [-10.8, -9.5, -8.5], "range": [7.5, 6.2, 5.3], "range_without_RPBE": [1.4, 1.1, 1.0]}}}, "in_rev-vdW-DF2": {"apart": {"CH3OH*": "O to 1 Co", "CH2OH*": "C to 1 Si; O to 1 Co", "H*": "H to 1 Co and 1 Si"}, "along_the_path": {"before": {"eV_against_the_top_on_the_structures_mesh": -0.59, "parting_C1–H4_Å": 1.16, "bonded": "H to 1 Co"}, "top": {"eV_against_the_top_on_the_structures_mesh": 0.0, "parting_C1–H4_Å": 1.75, "bonded": "C to 1 Co; H to 1 Co"}, "after": {"eV_against_the_top_on_the_structures_mesh": -0.07, "parting_C1–H4_Å": 2.22, "bonded": "C to 1 Co; H to 1 Co and 1 Si"}}, "at_the_top": {"bonds_to_the_slab_Å": {"C1–Co(s)": [2.11], "H4–Co(s)": [1.48]}, "own_bonds_Å": {"C1–H2": 1.1, "C1–H3": 1.1, "C1–O5": 1.39, "O5–H6": 0.98}, "bader_charge_e": -0.13, "bader_charges_e": {"C1": 0.4, "H2": 0.04, "H3": 0.03, "H4": -0.07, "O5": -1.06, "H6": 0.53}, "work_function_eV": {"clean": 4.79, "with_it": 4.86}, "d_band_centre_of_the_bonded_atoms_when_clean_eV": -1.05, "largest_move_of_a_slab_atom_Å": 0.21, "wavenumbers_cm-1": "598i 67 81 136 226 339 426 491 758 1008 1111 1170 1337 1431 2025 2910 3018 3486", "structure_Å": "C1 0.00 0.00 2.14; H2 -0.06 -0.78 2.91; H3 1.06 0.29 2.00; H4 -0.95 -1.19 1.28; O5 -0.82 1.04 2.55; H6 -0.74 1.77 1.90; Co(s) -0.31 -0.54 0.12"}}, "notes": ["No barrier was sought between the gas and its adsorbed state."], "run_times": ["a search for a fragment's poses with the learned potential PET-MAD (102 atoms): 423 s on 16 vCPUs (AMD EPYC).", "a search for a step's saddles with the learned potential PET-MAD (102 atoms): 2,168 s on 16 vCPUs (AMD EPYC).", "rev-vdW-DF2 search for a saddle and its ends in our DFT code, with the learned potential PET-MAD choosing the steps, 2 runs (102 atoms): 645 to 952 s each on 16 vCPUs (AMD EPYC, Intel Xeon).", "rev-vdW-DF2 relaxation of a slab in our DFT code (96 atoms): 26 s on 16 vCPUs (AMD EPYC).", "rev-vdW-DF2 single point on a slab in our DFT code, with a search for lower electronic states, 3 runs (96 to 102 atoms): 18 to 730 s each on 16 vCPUs (AMD EPYC).", "r²SCAN+rVV10 single point on a slab in our DFT code, with a search for lower electronic states, 2 runs (96 to 102 atoms): 173 to 229 s each on 16 vCPUs (AMD EPYC).", "optB88-vdW single point on a slab in our DFT code, with a search for lower electronic states, 2 runs (96 to 102 atoms): 42 to 84 s each on 16 vCPUs (AMD EPYC).", "RPBE single point on a slab in our DFT code, with a search for lower electronic states, 2 runs (96 to 102 atoms): 36 to 61 s each on 16 vCPUs (AMD EPYC).", "searches for saddles and their ends with a learned potential, and not DFT (102 atoms): 16 s on one shared H100.", "rev-vdW-DF2 force constants of an adsorbate by finite differences in our DFT code (102 atoms): 544 s on 16 vCPUs (AMD EPYC)."]}